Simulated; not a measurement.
{"formula": "MgNpCl6", "space_group": "R-3", "property": "relaxed structure and formation energy", "method": {"name": "r²SCAN+rVV10", "program": "dft", "known_error": "On compounds of Pa to Cm in our tests, with or without rVV10, it missed over 50 measured formation enthalpies by 0.07 to 0.08 eV per atom and 147 volumes by 2.2% on average."}, "notes": ["A learned potential took the relaxation's first steps, and DFT finished it. No distortion of lower symmetry was looked for, except any that an order of spins or orbitals brings, so the crystal may be unstable against one.", "The values with spin–orbit coupling rest on a further run, with no atom moved and the spins started along c. All the others leave it out. With Pa to Cm we haven't tested the coupling's effect on the formation energy against measurement, and it can differ much between functionals and between programs.", "The hull is built from a list of measured and predicted phases of these elements, in the same method. Most of those were relaxed by a learned potential and then loosely by DFT, which in a few left the potential's cell as it was.", "In our tests the cohesive energies of Th to Cm missed by up to 1 eV per atom.", "The formation energy is relative to hcp Mg, α-Np and Cl₂ molecules.", "Our list of phases has no other structure of this formula, so none was compared.", "A partly filled 5f shell has several states in r²SCAN, and a calculation can end in one that is up to 0.1 eV per atom above the lowest, with another gap and another ranking of the magnetic orders.", "The moments on neptunium are the spins alone, without the orbital moment, which opposes the spin and is usually as large or larger. The real moments on neptunium, and their order, may be quite different, or they may vanish.", "Neptunium has no stable isotope, so this crystal is radioactive.", "r²SCAN+rVV10 can choose the wrong magnetic order, or give one to a crystal that really has none."], "caution": "Some of these results are doubtful; see the notes after them.", "structure": {"cell": {"a": 6.308, "c": 17.671}, "sites": [["Mg", "3a", 0, 0, 0], ["Np", "3b", 0, 0, 0.5], ["Cl", "18f", 0.0079, 0.3404, 0.7477]], "relaxed_in": "r²SCAN+rVV10", "before_relaxation": {"source": "a calculated one from the Alexandria database", "space_group": "R-3", "cell": {"a": 6.568, "c": 17.826}, "sites": [["Mg", "3a", 0, 0, 0], ["Np", "3b", 0, 0, 0.5], ["Cl", "18f", 0.0054, 0.3617, 0.7482]]}}, "values": {"formation_energy_eV_per_atom": -2.186, "energy_above_hull_meV_per_atom": 16, "cohesive_energy_eV_per_atom": 4.01, "band_gap_eV": 1.69, "gap_is_direct": false, "least_direct_gap_eV": 1.73, "density_g_per_cm3": 3.88, "volume_Å3_per_atom": 25.37, "magnetic_order": "ferromagnetic", "kind_of_order_is_decided_in_this_method": false, "net_moment_μB_per_formula_unit": 3.0, "formation_energy_with_spin_orbit_eV_per_atom": -2.183, "band_gap_with_spin_orbit_eV": 1.59, "dimensions_of_bonding": 3, "is_polar": false, "nearest_neighbours_Å": {"Mg–Cl": 2.51, "Np–Cl": 2.61}, "neighbours": {"Mg": "6 Cl at 2.51 Å [MgCl₆ octahedron]", "Np": "6 Cl at 2.61 Å [NpCl₆ octahedron]", "Cl": "1 Mg at 2.51 Å and 1 Np at 2.61 Å"}, "lowest_mixture_of_other_formulas": [{"formula": "NpCl4", "space_group": "I4_1/a", "share_of_atoms": 0.625, "formation_energy_eV_per_atom": -2.186, "structure_is_by_analogy": true}, {"formula": "MgCl2", "space_group": "R-3m", "share_of_atoms": 0.375, "formation_energy_eV_per_atom": -2.229, "structure_is_from": "the Materials Project"}], "energy_above_that_mixture_meV_per_atom": 16}, "notes_on_the_results": {"notes": ["Through its 6 Cl, Mg shares corners with 6 Np. Through its 6 Cl, Np shares corners with 6 Mg.", "The NpCl₄ in the mixture lies 5 meV per atom below a measured form, which is in space group I4_1/amd (COD 4031207).", "The magnetic order is undecided, since the lowest states are too close to rank with confidence.", "The band gap is indirect, from a point near k = (0.14, 0.05, 0.17) to the zone-boundary point k = (0, 0, 1.5). Both edges of the gap belong to the majority spin. The least direct gap within one spin lies at the zone-boundary point k = (0.5, 0, 0.5). r²SCAN puts the filled 5f levels of neptunium too high and the empty ones too low, so the real gap may be much wider than r²SCAN's, as it was by 1.5 to 2 eV in our tests of three dioxides. Here k is in the reciprocal axes of the conventional cell."]}, "run_times": {"relaxation_and_ground_state": ["The learned potential PET-OMat, first guess at the structure, which DFT may not use (8 atoms): 9 s on 4 vCPUs (Intel Xeon).", "r²SCAN+rVV10 single point, 4 runs (8 atoms): from 24 s (162 k-points, light settings) to 88 s (162 k-points, spin-polarised, light settings) on 4 vCPUs (Intel Xeon), summing to 4.5 min.", "r²SCAN+rVV10 single point, 9 runs (spin-polarised): from 21 s (16 atoms, 81 k-points, light settings) to 1.7 min (16 atoms, 108 k-points) on 16 vCPUs (Intel Xeon), summing to 8.3 min.", "r²SCAN+rVV10 relaxation, 3 runs (spin-polarised): from 1.9 min (8 atoms, 48 k-points, 7 steps) to 2.2 min (16 atoms, 24 k-points, 5 steps) on 16 vCPUs (Intel Xeon), summing to 6.2 min.", "r²SCAN+rVV10 single point with band energies, 3 runs (8 atoms, spin-polarised): from 56 s (48 k-points, bands at 22 k-points) to 98 s (6×6×6 k-mesh, bands at 88 k-points) on 16 vCPUs (Intel Xeon), summing to 4.0 min.", "r²SCAN+rVV10+SOC single point with band energies (8 atoms, 48 k-points, bands at 22 k-points): 1.9 min on 16 vCPUs (Intel Xeon).", "Together these used 5.8 vCPU-hours."]}}